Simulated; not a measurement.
{"formula": "MgMn5O7F", "space_group": "R3m", "property": "band gap and magnetic moments under pressure", "method": {"name": "r²SCAN+U (U = 1.7 eV on Mn), from cells of slightly less and more volume with the shape and atoms relaxed, at 0 K", "program": "dft", "known_error": "In our tests of r²SCAN on nine mostly stiff crystals without moments, the gap's dE/d ln V was on average 1.0 eV from the measured one and its dE/dP 7 meV per GPa, though a soft crystal's error per GPa can be many times that, and those tests say nothing of a magnet's slopes."}, "notes": ["The remaining notes are on the crystal's structure and ground state.", "In our tests on oxides of divalent Mn or Ni, the gap in r²SCAN with a U was mostly too narrow, by up to 1.8 eV.", "r²SCAN+U can choose the wrong magnetic order, or give one to a crystal that really has none."], "structure": {"cell": {"a": 6.074, "c": 15.031}, "sites": [["Mg", "3a", 0, 0, 0], ["Mn", "3a", 0, 0, 0.2169], ["Mn", "3a", 0, 0, 0.5994], ["Mn", "9b", 0.1616, 0.8384, 0.4307], ["O", "3a", 0, 0, 0.3475], ["O", "9b", 0.1501, 0.8499, 0.7017], ["O", "9b", 0.1832, 0.8168, 0.1679], ["F", "3a", 0, 0, 0.8714]], "relaxed_in": "r²SCAN+U (U = 1.7 eV on Mn)", "starting_structure": "a calculated one from the Materials Project"}, "values": {"gap_slope_with_pressure_meV_per_GPa": -9.3, "gap_slope_with_log_volume_eV": 1.34, "least_direct_gap_slope_with_log_volume_eV": 1.33, "log_moment_slope_with_log_volume": 0.17, "hydrostatic_bulk_modulus_GPa": 145}, "ground_state": {"method": "r²SCAN+U", "program": "dft", "energy_above_hull_meV_per_atom": 53, "band_gap_eV": 1.14, "magnetic_order": "antiferromagnetic"}, "notes_on_the_results": {"notes": ["With 2% less and more volume (steps of 0.02 in ln V), and the shape and atoms relaxed, in the same magnetic order, the pressure changes by +3.03 and −2.76 GPa, which is a bulk modulus of 145 GPa. Each 1% of volume changes a by 0.32% and c by 0.36%.", "The r²SCAN+U gap changes by −26 meV when squeezed and by +28 meV when stretched, so dE/d ln V is 1.34 eV and dE/dP is −9.3 meV per GPa.", "The gap stays direct, so the least direct gap has nearly the same slope.", "The integral of the spin density's size, which is 1.57 μB per atom, changes by −0.34% when squeezed and by +0.34% when stretched, so d ln m/d ln V is 0.17."]}, "run_times": {"this_property": ["r²SCAN+U relaxation in a fixed cell, 5 runs (28 atoms, 108 k-points, spin-polarised): from 19 s (1 step) to 40 s (5 steps) on 16 vCPUs (AMD EPYC), summing to 2.4 min.", "r²SCAN+U single point with band energies, 3 runs (28 atoms, 108 k-points, bands at 21 k-points, spin-polarised): 20 to 27 s each on 16 vCPUs (AMD EPYC), summing to 70 s.", "Together these used 58 vCPU-minutes."]}}